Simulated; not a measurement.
{"fragment": "Br2", "formula": "Br2", "face": "D0₂₃-ZrAl₃(110)", "about": "Part of a network of reactions for the thermal atomic layer deposition of ZrAl3 on itself. The slab was cut from the crystal at rev-vdW-DF2's lattice (a = 4.007, c = 17.296 Å), and is 8.6 Å thick, with its lowest 57% of atoms held and Al outermost. In rev-vdW-DF2 it had the lowest surface energy of 26 endings of 5 low-index faces that aren't polar, each in its smallest cell, at chemical potentials midway between those of the film's equilibria with its two neighbouring solids. In rev-vdW-DF2's tests of this slab with Cl, CO and an adatom, a finer k-mesh than the energies' moved an energy of adsorption by up to 0.03 eV (1.9%), a wider cell (where the site was the same) by 0.01 eV (0.7%), and more held layers by 0.05 eV (3.6%), where the percentages are of those energies' mean size. The film is taken to be this form of the crystal, though it may grow in another, or be amorphous.", "method": "Plane-wave PAW DFT. rev-vdW-DF2 made the structures and vibrations, from starts that learned potentials proposed, and r²SCAN+rVV10, optB88-vdW and RPBE are single points on those structures. optB88-vdW is close kin to rev-vdW-DF2, so their agreement shows little, and RPBE has no dispersion, so it binds large fragments too weakly. A star marks what is adsorbed. Each fragment is alone in its cell on a clean face, where a film that grows is crowded and rough. Energies are electronic, with no zero-point energy unless they say so. The slab is Al66Zr18, with its lowest 48 atoms held, in a cell of 1.47 nm² by 22.5 Å, with a dipole correction. Its k-mesh is 2×2 shifted for structures and 3×3 shifted for energies, which are extrapolated from a Gaussian smearing of 0.2 eV. Each energy had a search for lower electronic states. rev-vdW-DF2's also tested for a magnet, and the other methods have spin only where it found one. Free molecules and solids were relaxed in rev-vdW-DF2 too, in cells and meshes of their own, and each method has one cutoff for them and the slab. Atoms count as bonded within 1.22 times the sum of their covalent radii plus 0.1 Å, and hollows of different stacking aren't told apart. Wavenumbers are with the slab held still, so by the reduced mass the stretch of a bond to one of its atoms is too low, by up to about half where that atom is much the lighter.", "search": "The learned potential PET-MAD relaxed 40 starts, which were made by docking it at random sites. Another learned potential relaxed 48 more starts. DFT relaxed 2 of the proposed structures.", "known_errors": ["Against 9 binding energies of H, O and small molecules on Ru, Rh and Ir, derived from measurements, the mean absolute error was 0.33 eV (29% of the mean size) in rev-vdW-DF2, 0.49 (43%) in r²SCAN+rVV10, 0.33 (29%) in optB88-vdW and 0.29 (25%) in RPBE. In rev-vdW-DF2, all of them were too strong. RPBE's error is mostly that of NH₃ and two alkanes, which it binds too weakly or not at all. In rev-vdW-DF2, 7 differences between them of over 0.2 eV (0.61 on average) were 25% off, and 100% had the right sign. So rev-vdW-DF2 missed our pass mark (0.2 eV and 25%, with differences under 50% off and 85% right in sign). Trends between faces are barely tested. No measured case had a halogen, a precursor or a large ligand, or was on Mo or a compound.", "A random 75 early fragments were searched again, about three times as hard and from another seed. In rev-vdW-DF2 that found a state over 0.1 eV lower (3% of a mean formation energy) in 6 of them, by at most 0.8 eV. The larger ones among them had had about 50 to 65 starts on PET-MAD, where later ones have 112."], "first_starts_that_became_something_else_on_PET-MAD": {"2 Br*": 40}, "outcome": "No minimum was found in which it stays whole. In rev-vdW-DF2 the lowest of its starts relaxed to 2 Br*.", "run_times": ["a search for a fragment's poses with the learned potential PET-MAD (86 atoms): 177 s on 16 vCPUs (AMD EPYC).", "relaxations with a learned potential, and not DFT (86 atoms): 17 s on one shared H100.", "rev-vdW-DF2 relaxation of a slab, 3 runs (84 to 86 atoms): 34 to 152 s each on 16 vCPUs (Intel Xeon).", "rev-vdW-DF2 single point on a slab, with a search for lower electronic states, 2 runs (84 atoms): 20 to 526 s each on 16 vCPUs (AMD EPYC, Intel Xeon).", "r²SCAN+rVV10 single point on a slab, with a search for lower electronic states (84 atoms): 74 s on 16 vCPUs (AMD EPYC).", "optB88-vdW single point on a slab, with a search for lower electronic states (84 atoms): 95 s on 16 vCPUs (Intel Xeon).", "RPBE single point on a slab, with a search for lower electronic states (84 atoms): 25 s on 16 vCPUs (AMD EPYC)."]}